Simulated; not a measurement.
{"material": "amorphous Hf₅₉Si₄₁ oxynitride with 33% N", "nominal_atomic_percent": {"Hf": 21.72, "N": 20.85, "O": 42.34, "Si": 15.09}, "how_its_cells_were_made": "The learned potential PET-MAD-S 1.6 cooled 6 melts of about 100 atoms (starting temperature 4200 to 4500 K) at 92 to 98 K/ps, with its pressure corrected to DFT's, to 45% of their starting temperature, and then to 300 K in a few ps. VASP, in r²SCAN+rVV10 without spin, then relaxed each glass's atoms and volume at 0 K. Springs kept the hot anions from pairing. So fast a quench leaves more disorder than a real glass has, and the composition may really crystallise or unmix.", "cell": "Number 6 of 6. One cell's values scatter about the glass's.", "atoms_in_the_cell": {"Hf": 23, "N": 22, "O": 43, "Si": 15}, "structure": {"method": "A learned potential's quench, last relaxed in r²SCAN+rVV10 by our DFT code.", "cubic_cell_side_angstrom": 11.099, "positions_angstrom": {"Hf": [[4.13, 4.32, 0.7], [5.99, 1.21, 2.05], [5.11, 9.14, 5.07], [2.69, 1.82, 2.98], [9.68, 7.48, 8.05], [9.96, 4.7, 2.44], [8.34, 0.07, 8.94], [8.89, 2.93, 11.06], [6.96, 6.09, 10.98], [8.34, 4.34, 8.04], [6.62, 9.24, 0.03], [4.86, 7.53, 8.28], [10.47, 10.0, 6.53], [6.54, 4.53, 2.78], [0.0, 2.13, 8.44], [5.39, 3.29, 8.82], [9.08, 6.35, 5.01], [5.01, 10.61, 7.91], [5.72, 1.61, 5.76], [2.79, 2.28, 7.03], [2.56, 5.43, 7.21], [8.05, 11.01, 3.81], [1.86, 8.21, 8.75]], "N": [[0.98, 5.0, 2.54], [6.06, 8.67, 7.01], [4.85, 10.95, 5.79], [4.62, 1.59, 7.81], [9.94, 0.54, 7.67], [7.08, 10.51, 1.93], [3.64, 9.16, 8.35], [6.48, 4.29, 7.23], [1.06, 3.93, 7.16], [9.67, 5.63, 6.93], [1.1, 7.24, 4.18], [8.55, 9.34, 7.97], [9.58, 3.0, 6.82], [9.51, 0.3, 2.34], [10.8, 4.79, 4.72], [6.77, 1.5, 3.89], [9.26, 8.21, 5.95], [4.12, 0.54, 2.44], [7.37, 1.13, 7.04], [3.47, 2.5, 5.03], [5.4, 4.57, 4.59], [8.67, 6.11, 9.53]], "O": [[1.59, 8.99, 10.47], [1.05, 0.79, 3.23], [2.55, 9.62, 1.74], [0.5, 10.88, 0.85], [0.06, 8.92, 8.07], [2.77, 0.27, 10.75], [3.04, 6.55, 8.81], [11.03, 9.42, 3.04], [5.76, 3.15, 1.58], [4.84, 9.06, 3.12], [3.67, 3.97, 7.91], [7.68, 1.46, 0.59], [6.38, 10.6, 9.42], [8.31, 4.83, 3.69], [7.3, 9.54, 4.99], [5.53, 5.69, 1.57], [1.56, 7.2, 6.76], [1.32, 1.07, 7.31], [2.55, 5.53, 0.37], [7.41, 3.28, 9.55], [10.8, 5.49, 0.43], [5.3, 4.92, 10.21], [4.15, 2.62, 10.47], [8.58, 10.22, 10.85], [4.82, 9.68, 0.58], [9.7, 1.49, 9.93], [4.63, 6.15, 6.68], [3.55, 3.88, 2.8], [0.88, 7.46, 1.49], [10.02, 2.98, 1.57], [7.42, 7.66, 0.9], [1.07, 9.57, 5.62], [1.65, 2.37, 9.6], [8.1, 4.72, 1.04], [9.85, 6.94, 3.06], [6.06, 7.63, 9.85], [2.4, 2.54, 1.08], [10.15, 3.98, 9.54], [0.17, 6.57, 9.19], [2.59, 5.12, 4.95], [9.45, 0.48, 5.21], [7.1, 6.4, 5.55], [3.39, 8.28, 5.33]], "Si": [[3.8, 4.05, 4.39], [5.93, 5.36, 6.02], [0.14, 7.84, 2.9], [2.69, 1.88, 10.71], [4.12, 9.95, 2.02], [1.88, 10.19, 0.37], [8.44, 0.04, 1.1], [10.26, 5.58, 9.98], [0.02, 10.94, 2.4], [7.7, 8.9, 6.52], [10.69, 4.29, 6.35], [1.15, 5.51, 4.12], [8.98, 1.4, 6.54], [1.21, 5.9, 1.15], [1.8, 8.16, 5.43]]}}, "density": {"method": "The volume that VASP's r²SCAN+rVV10 gave after the learned potential's quench.", "known_error": "It was 4% from the measured density (root mean square) in 45 oxide glasses and dense films.", "g_per_cm3": 6.71}, "thermal_conductivity": {"method": "Calculated by the harmonic theory of Allen and Feldman, in r²SCAN+rVV10 without spin, by our plane-wave PAW DFT code. That relaxed the cell's atoms again at its volume, to 0.003 eV/Å, and found its force constants by perturbation theory, at 500 eV and Γ. They were interpolated to 4×4×4 wavevectors, with the long-ranged forces of the Born charges. A mode's diffusivity sums its couplings to the others by the heat flux, and we gave that sum's delta function a Gaussian's standard deviation of 1.3 meV, which is four spacings of the lower half of the modes. The modes have Bose–Einstein statistics, and the structure is frozen at every temperature. Anharmonicity, the long free paths of sound waves, any electrons' heat and a film's interfaces are left out.", "known_error": "It usually reads low, and it failed its check on films. For about 55 bulk oxide glasses at room temperature, it gave a median 0.8 of the measured value, and 0.65 to 1.1 for eight in ten. About a quarter of those were measured as diffusivities, which we multiplied by our own heat capacities. For 19 oxide and nitride films the median was 0.8 too, but that range was 0.5 to 1.6, and it predicted the changes between one laboratory's films no better than assuming none. In–Zn and In–Ga–Zn oxides read 0.45 to 0.75, and no oxide of Hf or Zr could be checked. Other temperatures are nearly unchecked, and the cold values can be much lower still, as Si₃N₄'s was at 100 K.", "at_300_k_w_per_m_k": 0.612, "along_x_y_and_z_at_300_k_w_per_m_k": [0.656, 0.588, 0.593], "by_temperature_w_per_m_k": {"100 K": 0.306, "150 K": 0.413, "200 K": 0.497, "250 K": 0.562, "300 K": 0.612, "400 K": 0.68, "500 K": 0.721, "600 K": 0.747}}, "dielectric_response": {"method": "Perturbation theory in r²SCAN+rVV10 by our DFT code, on a shifted 2×2×2 mesh, with the ions' part from the harmonic modes at Γ. One soft mode can dominate that part in a cell.", "known_error": "These weren't themselves checked against measurements. In 356 oxide cells both constants were a median 2% above those of a method in VASP, whose static constant erred by about 25% against measured oxides. That one was 1.6 to 1.8 times too high for five of nine films with much La or Zr, and only 0.4 to 0.6 of the four highest measured constants, those of Nb₂O₅, SrTa₂O₆, LaLuO₃ and a bismuth borate.", "electronic_dielectric_constant": 4.09, "static_dielectric_constant": 13.2, "mean_born_charges_e": {"Hf": 4.56, "N": -2.67, "O": -2.25, "Si": 3.38}}, "run_times": ["r²SCAN+rVV10 relaxation, perturbation theory with a field and Allen–Feldman sums in our DFT code (103 atoms): 1,022 s on 16 vCPUs (AMD EPYC)."]}